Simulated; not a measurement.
{"step": "C2H2* → CHC* + H*", "face": "Rh(111)", "about": "Part of a network of reactions for the thermal atomic layer deposition of Rh on itself. The slab was cut from the crystal at rev-vdW-DF2's lattice (a = 3.811 Å), and is 6.6 Å thick, with its lowest 50% of atoms held. In rev-vdW-DF2's tests of this slab with Cl, CO and an adatom, a finer k-mesh than the energies' moved an energy of adsorption by up to 0.01 eV (0.6%), a wider cell (where the site was the same) by 0.04 eV (2.1%), and more held layers by 0.06 eV (3.0%), where the percentages are of those energies' mean size. The clean slab has no moment in rev-vdW-DF2, but r²SCAN+rVV10 has a magnetic state that is 3 meV an atom lower, which isn't used.", "method": "Plane-wave PAW DFT in our DFT code. rev-vdW-DF2 made the structures and vibrations, from starts that learned potentials proposed, and r²SCAN+rVV10, optB88-vdW and RPBE are single points on those structures. optB88-vdW is close kin to rev-vdW-DF2, so their agreement shows little, and RPBE has no dispersion, so it binds large fragments too weakly. A star marks what is adsorbed. Each fragment is alone in its cell on a clean face, where a film that grows is crowded and rough. Energies are electronic, with no zero-point energy unless they say so. The slab is Rh64, with its lowest 32 atoms held, in a cell of 1.01 nm² by 22.5 Å, with a dipole correction. Its k-mesh is 2×2 shifted for structures and 3×3 shifted for energies, which are extrapolated from a Gaussian smearing of 0.2 eV. Each energy had a search for lower electronic states. rev-vdW-DF2's also tested for a magnet, and the other methods have spin only where it found one. Wavenumbers are with the slab held still, so by the reduced mass the stretch of a bond to one of its atoms is too low, by up to about half where that atom is much the lighter. Reactants and products are each at their lowest found, and apart, from runs that aren't among those timed here. Free molecules and solids were relaxed in rev-vdW-DF2 too, in cells and meshes of their own, and each method has one cutoff for them and the slab. Atoms count as bonded within 1.22 times the sum of their covalent radii plus 0.1 Å, and hollows of different stacking aren't told apart.", "search": "The learned potential PET-MAD began 18 scans and 40 guesses with the bonds half made, and refined the lowest, which it also tried at 24 other places. Another learned potential climbed from 32 copies of the lowest tops. DFT tried 2 of the lowest paths, and a lower one may exist. Moves between sites and conformers are taken to be faster than the step. One calculator jumped between all these structures, which is the likely cause of any warning on its trajectory's energy.", "known_errors": ["Against 15 barriers of small molecules on Ru, Rh, Ir and NiAl, derived from measurements (three are those of functionals that match molecular beams, one of them RPBE), the mean absolute error was 0.41 eV (46% of the mean size) in rev-vdW-DF2, 0.50 (55%) in r²SCAN+rVV10, 0.35 (39%) in optB88-vdW and 0.16 (18%) in RPBE. On average rev-vdW-DF2 put the 7 from the gas 0.56 eV (77%) too low, the 5 splittings on the surface 0.29 eV (31%) too low and the 3 recombinations 0.28 eV (22%) too high. In rev-vdW-DF2, 29 differences between them of over 0.2 eV (0.87 on average) were 58% off, and 86% had the right sign. So rev-vdW-DF2 missed our pass mark (0.2 eV and 25%, with differences under 50% off and 85% right in sign). RPBE met it. Trends between faces are barely tested. No measured case had a halogen, a precursor or a large ligand, or was on Mo or a silicide.", "A random 162 steps were searched again on PET-MAD alone, about three times as hard and from another seed. In rev-vdW-DF2 its top was over 0.1 eV lower (about 14% of a typical barrier) in 24, and that much higher in 11. Only 10 of the lower ones were converged saddles that lead to the products, and those were at most 0.5 eV lower.", "As a test of the program alone, VASP made r²SCAN+rVV10 single points on the same structures for 1099 steps of smaller fragments without spin. Its barriers differed from our DFT code's by a mean 0.004 eV (0.6% of their mean size), and by at most 0.03."], "outcome": "The top is a saddle that was converged on DFT's forces, with a negative curvature along its mode. DFT relaxations from its two sides gave the structures before and after it. Those could stop at 0.05 eV/Å, so either may be a shelf and no true minimum.", "top_above_the_reactants_eV": {"rev-vdW-DF2": 0.97, "r²SCAN+rVV10": 0.93, "optB88-vdW": 1.09, "RPBE": 1.09, "range": "0.16 eV, 16% of their mean size (0.16 eV without RPBE)"}, "top_above_the_free_molecule_eV": {"rev-vdW-DF2": -1.89, "r²SCAN+rVV10": -2.22, "optB88-vdW": -1.62, "RPBE": -1.0, "range": "1.22 eV, 73% of their mean size (0.60 eV without RPBE)", "signs": "agree"}, "reaction_energy_eV": {"rev-vdW-DF2": 0.27, "r²SCAN+rVV10": 0.17, "optB88-vdW": 0.4, "RPBE": 0.39, "range": "0.23 eV, 75% of their mean size (0.23 eV without RPBE)", "signs": "agree"}, "rates": {"about": "By transition-state theory, at kT/h over the highest in free energy of the top and the two sides, with no tunnelling, diffusion or count of equivalent paths. Where two fragments meet, a constant is per site, and is to be multiplied by both coverages. The adsorbate's atoms vibrate harmonically on a rigid slab, with imaginary modes and those under 50 cm⁻¹ raised to that, which understates the entropy of what is loosely bound.", "°C": [200, 300, 400], "forward": {"rev-vdW-DF2_zero_point_change_to_the_top_eV": -0.17, "rev-vdW-DF2_prefactor_over_the_top_at_300_°C_per_s": "1.8e+13", "log10_rate_constant_per_s": {"rev-vdW-DF2": [4.6, 6.2, 7.3], "r²SCAN+rVV10": [5.1, 6.6, 7.7], "optB88-vdW": [3.3, 5.1, 6.4], "RPBE": [3.3, 5.1, 6.4], "range": [1.8, 1.5, 1.3], "range_without_RPBE": [1.8, 1.5, 1.3]}}, "backward": {"rev-vdW-DF2_zero_point_change_to_the_top_eV": -0.03, "rev-vdW-DF2_prefactor_over_the_top_at_300_°C_per_s": "1.7e+13", "log10_rate_constant_per_s": {"rev-vdW-DF2": [6.0, 7.3, 8.3], "r²SCAN+rVV10": [5.4, 6.8, 7.8], "optB88-vdW": [6.0, 7.3, 8.3], "RPBE": [6.0, 7.3, 8.2], "range": [0.6, 0.5, 0.5], "range_without_RPBE": [0.6, 0.5, 0.5]}}, "from_the_gas": {"about": "Of an ideal gas that is trapped at every collision, and then either leaves or takes this step, on 15 sites a nm².", "collisions_per_site_and_s_at_10_Pa": [16000.0, 14000.0, 13000.0], "log10_chance_per_collision": {"rev-vdW-DF2": [0.0, 0.0, 0.0], "r²SCAN+rVV10": [0.0, 0.0, 0.0], "optB88-vdW": [0.0, 0.0, 0.0], "RPBE": [0.0, 0.0, 0.0], "range": [0.0, 0.0, 0.0], "range_without_RPBE": [0.0, 0.0, 0.0]}}}, "in_rev-vdW-DF2": {"apart": {"C2H2*": "C to 2 Rh (×2)", "CHC*": "C to 3 Rh (×2)", "H*": "H to 3 Rh"}, "along_the_path": {"before": {"eV_against_the_top_on_the_structures_mesh": -0.86, "parting_C1–H2_Å": 1.1, "bonded": "C to 3 Rh (×2)"}, "top": {"eV_against_the_top_on_the_structures_mesh": 0.0, "parting_C1–H2_Å": 1.61, "bonded": "C to 3 Rh (×2); H to 1 Rh"}, "after": {"eV_against_the_top_on_the_structures_mesh": -0.72, "parting_C1–H2_Å": 3.27, "bonded": "C to 3 Rh (×2); H to 3 Rh"}}, "at_the_top": {"bonds_to_the_slab_Å": {"C1–Rh(s)": [1.94, 2.0, 2.0], "H2–Rh(s)": [1.65], "C3–Rh(s)": [2.2, 2.23, 2.23]}, "own_bonds_Å": {"C1–C3": 1.39, "C3–H4": 1.09}, "bader_charge_e": -0.44, "bader_charges_e": {"C1": -0.35, "H2": 0.03, "C3": -0.23, "H4": 0.11}, "work_function_eV": {"clean": 5.43, "with_it": 5.08}, "d_band_centre_of_the_bonded_atoms_when_clean_eV": -1.77, "largest_move_of_a_slab_atom_Å": 0.2, "wavenumbers_cm-1": "888i 149 300 308 423 429 523 711 906 1263 1771 3047", "structure_Å": "C1 0.00 0.00 1.17; H2 -0.02 1.47 1.83; C3 0.00 -1.33 1.57; H4 0.00 -1.74 2.59; Rh(s) -1.48 -0.71 0.02; Rh(s) 1.48 -0.72 0.02; Rh(s) 0.00 1.68 0.20; Rh(s) 0.00 -2.98 0.11"}}, "notes": ["No barrier was sought between the gas and its adsorbed state."], "run_times": ["a search for a fragment's poses with the learned potential PET-MAD (68 atoms): 91 s on 16 vCPUs (AMD EPYC).", "a search for a step's saddles with the learned potential PET-MAD (68 atoms): 275 s on 16 vCPUs (AMD EPYC).", "rev-vdW-DF2 search for a saddle and its ends in our DFT code, with the learned potential PET-MAD choosing the steps (68 atoms): 555 s on 16 vCPUs (AMD EPYC).", "rev-vdW-DF2 relaxation of a slab in our DFT code (64 atoms): 27 s on 16 vCPUs (AMD EPYC).", "rev-vdW-DF2 single point on a slab in our DFT code, with a search for lower electronic states, 3 runs (64 to 68 atoms): 21 to 302 s each on 16 vCPUs (AMD EPYC).", "r²SCAN+rVV10 single point on a slab in our DFT code, with a search for lower electronic states, 2 runs (64 to 68 atoms): 103 to 134 s each on 16 vCPUs (AMD EPYC).", "optB88-vdW single point on a slab in our DFT code, with a search for lower electronic states, 2 runs (64 to 68 atoms): 43 to 53 s each on 16 vCPUs (AMD EPYC).", "RPBE single point on a slab in our DFT code, with a search for lower electronic states, 2 runs (64 to 68 atoms): 26 to 36 s each on 16 vCPUs (AMD EPYC).", "searches for saddles and their ends with a learned potential, and not DFT (68 atoms): 16 s on one shared H100.", "rev-vdW-DF2 force constants of an adsorbate by finite differences in our DFT code (68 atoms): 245 s on 16 vCPUs (AMD EPYC)."]}